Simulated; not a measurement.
{"formula": "RbNaRu2O8", "space_group": "P2/c", "property": "effective masses", "method": {"name": "r²SCAN without spin–orbit coupling or phonons, as the bare bands' conductivity masses, averaged over each edge's carriers at 300 K", "program": "The DFT code and BoltzTraP2 26.3.1"}, "notes": ["A carrier's mass is the harmonic mean over directions.", "The distance to the next band is the least at one k-point, among the states within 0.1 eV of the edge.", "The moments are held in their order, which a real crystal may have lost at 300 K. Another order, even of nearly the same energy, can halve or double a heavy mass.", "Values are capped at 50 mₑ. A heavier mass is only rough, and the interpolation's noise can make it far too light.", "The remaining notes are on the crystal's structure and ground state.", "r²SCAN can choose the wrong magnetic order, or give one to a crystal that really has none."], "caution": "Some of these results are doubtful; see the notes after them.", "structure": {"cell": {"a": 7.194, "b": 5.806, "c": 10.332, "beta": 113.3}, "sites": [["Rb", "2e", 0, 0.227, 0.25], ["Na", "2f", 0.5, 0.7552, 0.25], ["Ru", "4g", 0.3202, 0.2679, 0.0296], ["O", "4g", 0.2311, 0.4984, 0.0929], ["O", "4g", 0.2318, 0.2351, 0.8498], ["O", "4g", 0.2563, 0.0218, 0.0972], ["O", "4g", 0.4197, 0.2924, 0.4052]], "relaxed_in": "r²SCAN", "starting_structure": "a calculated one from the Alexandria database"}, "values": {"electron_mass_mₑ": 7.8, "electron_masses_by_direction_mₑ": {"at 6° from [101]": 4.9, "along b": 8.6, "at 16° from [10−1]": 16}, "electron_density_of_states_mass_mₑ": 5.4, "effective_density_of_conduction_states_at_300_K_per_cm3": 3.2e+20, "distance_to_the_next_conduction_band_of_its_spin_eV": 0.0, "hole_mass_mₑ": 15, "hole_masses_by_direction_mₑ": {"at 10° from the normal to the ab plane": 7.3, "at 10° from a": 16, "along b": "over 50"}, "hole_density_of_states_mass_mₑ": 13, "effective_density_of_valence_states_at_300_K_per_cm3": 1.2e+21, "distance_to_the_next_valence_band_of_its_spin_eV": 0.0}, "ground_state": {"method": "r²SCAN", "program": "dft", "energy_above_hull_meV_per_atom": 33, "magnetic_order": "antiferromagnetic"}, "notes_on_the_results": {"notes": ["Holes: 7.35 mₑ at 10° from the normal to the ab plane, 16.0 at 10° from a and 210 along b, with a harmonic mean of 14.8. Their density-of-states mass, with all bands and valleys, is 12.8 mₑ. At the edge's own wavevector, the next band of its spin lies 0.02 eV lower. Among the states within 0.1 eV of the edge, that vertical distance falls to zero.", "The gap of these bands, 0.13 eV, is well under HSE06's, 1.52, but HSE06 can overstate the gaps of such compounds, so either may be the nearer.", "The real crystal may be a metal, without these band edges.", "The magnetic cell is twice as large as the crystal's primitive cell. That folds the bands, so the next band can be the same one, brought from another wavevector.", "The remaining notes are on the crystal's structure and ground state.", "The crystal's relaxation began in space group C2/m with 12 atoms in the primitive cell, and didn't keep that symmetry.", "Against the structure on which the magnetic orders were first compared, the lowest one's relaxation strains the crystal by up to 4.2% and shifts atoms by up to 0.34 Å.", "Without a U, the gap in r²SCAN of a compound with moments on an open d shell can be several times too narrow.", "The ground state leaves out spin–orbit coupling, which is strong on Ru, and can change or remove the moments, and with them the order and any gap."], "on_the_method": {"known_error": "We have no test on magnets or on bands as narrow as its electrons' and holes', whose masses depend strongly on the functional, and whose real carriers often hop as small polarons."}}, "run_times": {"this_property": ["r²SCAN single point with band energies, 6 runs (48 atoms, 144 k-points, spin-polarised): from 3.0 min (bands at 1 k-point) to 11 min (bands at 320 k-points) on 16 vCPUs (Intel Xeon), summing to 34 min.", "BoltzTraP2, band interpolation and Boltzmann transport (48 atoms, 20 bands, 324 irreducible k-points): 7 s on 4 vCPUs (AMD EPYC).", "Together these used 9.2 vCPU-hours."]}}